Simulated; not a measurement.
{"formula": "RbAg2FeF8", "space_group": "P-1", "property": "magnetic ground state among collinear orders", "method": {"name": "r²SCAN+U (U = 2.5 eV on Fe)", "program": "dft", "known_error": "On oxides and halides with a U in our tests, it told rightly whether a magnet has a net moment or is an antiferromagnet in 158 of 184, missed measured ordered moments by 0.3 μB on average, and gave an order to 10 of 11 that really have none. Its competing phases and elements may have used any of our builds. Put on one zero, their energies agreed within 0.13 meV per atom in nine of ten, but about one magnetic run in fifty ended in another state."}, "notes": ["The moments are spins alone, and a site's is that within a sphere whose radius is about 0.4 of its atom's shortest bond.", "A label such as F4 counts that element's sites, in the structure's order."], "caution": "Some of these results are doubtful; see the notes after them.", "structure": {"cell": {"a": 4.897, "b": 5.053, "c": 7.696, "alpha": 94.37, "beta": 88.53, "gamma": 86.69}, "sites": [["Rb", "1a", 0, 0, 0], ["Ag", "2i", 0.4619, 0.4791, 0.7201], ["Fe", "1b", 0, 0, 0.5], ["F", "2i", 0.1752, 0.7823, 0.3054], ["F", "2i", 0.147, 0.7699, 0.6673], ["F", "2i", 0.3087, 0.2262, 0.5201], ["F", "2i", 0.5657, 0.7207, -0.0773]], "relaxed_in": "r²SCAN+U (U = 2.5 eV on Fe)", "starting_structure": "a calculated one from the Alexandria database"}, "values": {"magnetic_order": "antiferromagnetic", "kind_of_order_is_decided_in_this_method": true, "net_moment_μB_per_formula_unit": 0.0, "site_moments_μB": {"Ag": [0.51, -0.51], "Fe": [4.03, -4.03], "F4": [0.17, -0.17]}, "list_of_orders": [{"order": "the ground state's order (spins opposed in all of the Ag–Fe pairs at 3.75 Å, all at 3.89 Å and all of the Ag–Ag pairs at 4.32 Å)", "energy_meV_per_magnetic_atom": -96}, {"order": "Ag opposed to Fe (spins opposed in all of the Ag–Fe pairs at 3.75 Å, all at 3.89 Å and none of the Ag–Ag pairs at 4.32 Å)", "energy_meV_per_magnetic_atom": -95}, {"order": "spins opposed in half of the Ag–Fe pairs at 3.75 Å, all at 3.89 Å and all of the Ag–Ag pairs at 4.32 Å", "energy_meV_per_magnetic_atom": -74}, {"order": "parallel spins", "energy_meV_per_magnetic_atom": 0}]}, "ground_state": {"method": "r²SCAN+U", "program": "dft", "energy_above_hull_meV_per_atom": 69}, "notes_on_the_results": {"notes": ["By their coarse meshes of k-points, the list's energies can be several meV off.", "The crystal's relaxation moved far from the starting structure.", "Spins are parallel out to 3.42 Å, and opposed in all of the Ag–Fe pairs at 3.75 Å and in all at 3.89 Å. The spins form alternating (001) layers, 1.7 to 4.3 Å apart. The pairs that F bridges at over 140° are Ag–F–Fe at 3.89 Å (146°), all opposed.", "This is the lowest state found from 27 collinear starts. The list's distances and energies, per Ag or Fe atom, are from rougher runs with fewer k-points, on one structure close to the final one. With the two compared states relaxed and with the full k-points, this state lies 88 meV per Ag or Fe atom below parallel spins. The list leaves out further states, from −74 up.", "The crystal has moments on Ag, which has no U, and in our tests on such compounds the gap in r²SCAN+U was typically a third of HSE06's."]}}